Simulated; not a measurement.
{"formula": "TiTaFe2", "space_group": "P4/mmm", "property": "magnetic ground state among collinear orders", "method": {"name": "r²SCAN", "program": "dft", "known_error": "On metals of V to Ni other than oxides and halides in our tests, it told rightly whether a magnet has a net moment or is an antiferromagnet in 82 of 96, made strong magnets' net moments 14% too large on average, and gave moments to 13 of 22 that have no magnetic order. Its competing phases and elements may have used any of our builds. Put on one zero, their energies agreed within 0.13 meV per atom in nine of ten, but about one magnetic run in fifty ended in another state."}, "notes": ["The moments are spins alone, and a site's is that within a sphere whose radius is about 0.4 of its atom's shortest bond.", "The values with spin–orbit coupling rest on a further run, with no atom moved and the spins started along c. All the others leave it out.", "The polarisation is averaged over about 0.1 eV.", "Moments that are too large can reverse the polarisation's sign, as they do in iron.", "r²SCAN puts the magnetic metals Cr, Fe and Co too low in energy beside many of their compounds, so one that has been made can seem unstable, most of all where that element is among its competing phases.", "In our tests r²SCAN made most magnetic metals' net moments too large, a few by over half. A weak moment can be several times too large, and even a large one may not be real."], "caution": "Some of these results are doubtful; see the notes after them.", "structure": {"cell": {"a": 3.021, "c": 6.039}, "sites": [["Ti", "1a", 0, 0, 0], ["Ta", "1b", 0, 0, 0.5], ["Fe", "2h", 0.5, 0.5, 0.2483]], "relaxed_in": "r²SCAN", "starting_structure": "a calculated one from the Alexandria database"}, "values": {"magnetic_order": "ferrimagnetic", "kind_of_order_is_decided_in_this_method": true, "net_moment_μB_per_formula_unit": 1.05, "magnetisation_T": 0.22, "site_moments_μB": {"Ti": -0.67, "Ta": -0.38, "Fe": 1.41}, "spin_polarisation_at_fermi_level_percent": 60, "with_spin_orbit": {"sizes_of_spin_moments_μB": {"Ti": 0.67, "Ta": 0.37, "Fe": 1.42}, "net_spin_moment_μB_per_formula_unit": 1.07}, "without_it_on_the_same_k_points": {"sizes_of_spin_moments_μB": {"Ti": 0.67, "Ta": 0.38, "Fe": 1.41}, "net_spin_moment_μB_per_formula_unit": 1.04}, "list_of_orders": [{"order": "the ground state's order (spins opposed in all of the Fe–Ti pairs at 2.61 Å, none of the Fe–Fe pairs at 3.00 Å, none at 3.02 Å and none at 3.04 Å)", "energy_meV_per_magnetic_atom": 0}, {"order": "spins opposed in all of the Fe–Ti pairs at 2.61 Å, none of the Fe–Fe pairs at 3.00 Å, none at 3.02 Å and all at 3.04 Å", "energy_meV_per_magnetic_atom": 12.3}, {"order": "spins opposed in none of the Fe–Fe pairs at 3.00 Å, half at 3.02 Å and none at 3.04 Å (no moment on Ti)", "energy_meV_per_magnetic_atom": 14.1}]}, "ground_state": {"method": "r²SCAN", "program": "dft", "energy_above_hull_meV_per_atom": 35}, "notes_on_the_results": {"notes": ["By their coarse meshes of k-points, the list's energies can be several meV off.", "Another structure of this formula, one from the Materials Project in space group Fm-3m, lies 6 meV per atom below the crystal.", "This is the lowest state found from 20 collinear starts. The list's distances and energies, per Fe, are from rougher runs with fewer k-points, on the structure relaxed from parallel spins. Some spins of a parallel start turned over by themselves, so there is no relaxed parallel state to compare with. The list leaves out further states, from +17.5 up."]}}